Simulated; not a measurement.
{"formula": "Rb2Hg3Te4", "space_group": "Pbcn", "property": "core-level binding energy in X-ray photoemission", "of": {"line": "Hg 4f7/2"}, "method": {"name": "HSE06 without the valence electrons' spin–orbit coupling, with a core electron taken out of one atom in a supercell of 72 atoms, and the valence electrons relaxed (ΔSCF)", "program": "dft", "known_error": "In our tests without moments, this calculation in HSE06 put 15 measured lines of elements past Ti too low by 0.4 to 2.8 eV, so only differences between one element's crystals should be set against measurements."}, "notes": ["The hole leaves the supercell charged. The DFT code adds 0.20 eV for its periodic images, with the electrons' permittivity of 6.5 to 8.6 that it gives in r²SCAN.", "Counted from the valence band's top, an energy tells as much of that top as of the atom's charge, and a spectrum that is counted from the Fermi level would lie higher.", "If the valence band's top is mainly of the p states of Te, spin–orbit coupling would raise it, and the energy with it, by tenths of an eV.", "The sites of Hg are numbered as the structure lists them, and a value without a site is the mean over its atoms.", "The energies are the calculation's own, with no measured line to set their scale. In the supercell, the DFT code's search for a lower state of the electrons was off. Satellites, vibrations and surfaces are left out.", "The remaining notes are on the crystal's structure and ground state.", "The gap in r²SCAN+rVV10 is typically 20 to 30% too narrow, by our tests.", "With spin–orbit coupling a gap in r²SCAN+rVV10 is usually too narrow, so it needn't be nearer the real one than the gap without."], "caution": "The crystal's structure or ground state is in some doubt; see the notes after the results.", "structure": {"cell": {"a": 12.15, "b": 7.313, "c": 14.435}, "sites": [["Rb", "8d", 0.1341, 0.1581, 0.0444], ["Hg", "4c", 0, 0.3958, 0.25], ["Hg", "8d", 0.1548, 0.1598, 0.7519], ["Te", "8d", 0.0762, 0.3602, 0.6085], ["Te", "8d", 0.1554, 0.1652, 0.3439]], "relaxed_in": "r²SCAN+rVV10", "starting_structure": "a calculated one from the Materials Project"}, "values": {"binding_energy_from_the_valence_band_top_eV": 98.48, "binding_energy_from_the_valence_band_top_by_site_eV": {"Hg1": 98.3, "Hg2": 98.57}, "counted_from": "the valence band's top"}, "ground_state": {"method": "r²SCAN+rVV10", "program": "dft", "energy_above_hull_meV_per_atom": 0, "magnetic_order": "none"}, "notes_on_the_results": {"notes": ["The same calculation in plain r²SCAN gives a mean of 99.73 eV. Part of that difference is the core's own, and alike in all of the element's crystals.", "The remaining notes are on the crystal's structure and ground state.", "The ground state's band edges weren't searched for again with spin–orbit coupling, so its gap with that may be too wide."]}, "run_times": {"this_property": ["HSE06 single point (36 atoms, 8 k-points): 2.9 min on 16 vCPUs (Intel Xeon).", "r²SCAN DFPT permittivity and Born charges with their ground state (36 atoms, 16 k-points, 45-point k-mesh for the density and further k-points of its own for the field's response): 7.7 min on 16 vCPUs (Intel Xeon).", "pydefect, image-charge correction: 2 s on 4 vCPUs (AMD EPYC).", "HSE06 ΔSCF core-level binding energy from a ground state and a spin-polarised core-hole run, 2 runs (72 atoms, 4 k-points): 2.3 to 2.5 h each on 32 vCPUs (Intel Xeon).", "r²SCAN+rVV10 single point (36 atoms, 8 k-points): 50 s on 4 vCPUs (Intel Xeon).", "r²SCAN single point (36 atoms, 8 k-points): 46 s on 4 vCPUs (Intel Xeon).", "r²SCAN ΔSCF core-level binding energy from a ground state and a spin-polarised core-hole run, 2 runs (72 atoms, 4 k-points): 5.7 to 6.8 min each on 16 vCPUs (Intel Xeon).", "Together these used 160 vCPU-hours."]}}